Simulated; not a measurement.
{"formula": "Te", "space_group": "R-3m", "property": "band gap", "method": {"name": "HSE06, without phonons or spin–orbit coupling", "program": "dft", "known_error": "In our tests HSE06 closed several narrow gaps, of up to 0.3 eV, and an optical one of 0.75 eV. A zero can also be false where the real crystal has a lower symmetry."}, "notes": ["The calculation keeps the crystal's symmetry, so it could miss a gap that needs orbitals or charges to order, or atoms to pair."], "values": {"band_gap_eV": 0.0, "band_gap_with_spin_orbit_eV": null}, "measured": ["Measured on Te (P3121): band gap 0.33 eV (298 K).", "Measured on Te (hexagonal, P3121): band gap 0.32 eV (electrical conductivity).", "Measured on Te (phase not stated): band gap 0.32 eV (linear extrapolation to 0 K, conductivity and Hall effect)."], "structure": {"cell": {"a": 4.53, "c": 5.378}, "sites": [["Te", "3a", 0, 0, 0]], "relaxed_in": "r²SCAN+rVV10", "starting_structure": "a calculated one from the Open Quantum Materials Database"}, "ground_state": {"method": "r²SCAN+rVV10", "program": "dft", "energy_above_hull_meV_per_atom": 67, "band_gap_eV": 0.0, "band_gap_with_spin_orbit_eV": 0.0, "magnetic_order": "none"}, "notes_on_the_results": {"notes": ["HSE06 with spin–orbit coupling wasn't run, since so plain a metal would have no gap with it either.", "The remaining notes are on the crystal's structure and ground state.", "The crystal lies 67 meV per atom above another structure of this formula, a measured one (COD 9008580) in space group P3_221, whose strongest bonds, judged by their lengths, form chains."]}, "run_times": {"this_property": ["HSE06 single point with band energies (1 atom, 500 k-points, bands at 8 k-points): 5 s on 16 vCPUs (AMD EPYC)."]}}